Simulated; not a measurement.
{"formula": "Ti5NbSn3", "space_group": "P6_3/mcm", "property": "Mössbauer parameters", "of": {"nucleus": "119Sn"}, "method": {"name": "r²SCAN", "program": "dft", "known_error": "In our tests its isomer shifts missed 27 measured ones by 0.12 mm/s on average, and its splittings were typically a quarter off, and too large for tin(II)."}, "notes": ["The parameters are for atoms at rest. Velocities are for the γ ray of 23.87 keV. The splitting has the sign of eQVzz, for the excited level's tabulated quadrupole moment Q of −132 mb (Stone, IAEA, INDC(NDS)-0833, 2021).", "The hyperfine field rests on the calculated magnetic order, leaves out its orbital and dipolar parts, and isn't given as a value. At Sb in Pd₂MnSb it was 15% too large (Phys. Rev. C 13, OSTI 7362589).", "The isomer shift is against CaSnO₃ or SnO₂, from the density at the nucleus by a straight line that is fitted to the measured shifts of 27 sites. How well it ranks similar crystals hasn't been tested.", "Spin–orbit coupling is left out, which can move the gradients at and beside Sn. In our tests it moved some heavy elements' by next to nothing, and Bi's in Bi₂Se₃ by over half.", "The gradients are those of the magnetic state, whose order, uneven filling of the orbitals or slight distortion can give a site a gradient or an asymmetry that the structure's symmetry forbids.", "A range runs over a site's atoms, which the magnetic state makes differ.", "The remaining notes are on the crystal's structure and ground state.", "r²SCAN can give a metal moments that are too large, or that the real one lacks, and can choose the wrong order."], "caution": "The crystal's structure or ground state is in some doubt; see the notes after the results.", "structure": {"cell": {"a": 8.23, "c": 5.627}, "sites": [["Ti", "4d", "1/3", "2/3", 0], ["Ti", "6g", 0.3307, 0, 0.25], ["Nb", "2b", 0, 0, 0], ["Sn", "6g", 0.6637, 0, 0.25]], "relaxed_in": "r²SCAN", "starting_structure": "a calculated one from the Alexandria database"}, "values": {"sites": {"Sn": {"isomer_shift_mm_per_s": 1.59, "quadrupole_splitting_mm_per_s": {"from": -0.28, "to": -0.22}, "Vzz_1e21_V_per_m2": {"from": 2.57, "to": 3.32}, "asymmetry": {"from": 0.23, "to": 0.43}, "Vzz_axis": "along c (towards a neighbouring Ti)", "contact_hyperfine_field_T": null}}}, "ground_state": {"method": "r²SCAN", "program": "dft", "energy_above_hull_meV_per_atom": 26, "magnetic_order": "antiferromagnetic"}, "notes_on_the_results": {"notes": ["At Sn the calculation gives a contact hyperfine field of size 0.0 to 1.2 T.", "By Löwdin's projections, Sn's valence shell holds 1.35 s and 3.28 p electrons, of which the p orbital along the axis of Vzz holds 1.06 electrons, and the two across it 1.11 each on average. These counts move charge from anions to cations, so they compare only between sites with like neighbours, and to about 0.03 electron. In our tests an imbalance of under 0.2 electron followed the gradient poorly. In a few test crystals an s electron was worth about +3.6 mm/s of shift, and a p electron −0.4.", "The remaining notes are on the crystal's structure and ground state.", "In its magnetic order, a distortion shifts atoms by up to 0.02 Å, which is averaged out in the structure that is given."]}, "run_times": {"this_property": ["r²SCAN single point with electric field gradients, 2 runs (36 atoms, spin-polarised): 65 s (100 k-points) and 3.5 min (245 k-points) on 16 vCPUs.", "r²SCAN single point (36 atoms, 180 k-points, spin-polarised): 4.5 min on 16 vCPUs (Intel Xeon).", "Together these used 2.4 vCPU-hours."]}}